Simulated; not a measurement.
{"material": "HfB₂ on AlGaN₂(10-10)", "family": "contacts to nitride semiconductors", "design": {"semiconductor": "AlGaN2", "face": "(10-10)", "contact": "HfB2"}, "name": "HfB₂ on AlGaN₂(10-10)", "semiconductor": "AlGaN2", "semiconductor_face": "(10-10)", "contact": "HfB2", "contact_structure": "AlB₂ type", "contact_space_group": "P6/mmm", "spin": "none, so any magnetic order is left out", "terminating_element": null, "segregated_element": null, "method": "Periodic cells of alternating semiconductor and contact, each with two interfaces and its own orientation of the contact, which takes the strain. The learned potential PET-MAD chose each cell's endings and arrangement. Our DFT code then relaxed all but the semiconductor's middle in r²SCAN (PAW, 480 eV). A barrier joins r²SCAN's Fermi level to the bulk's HSE06 band edges through the electrostatic potential in that middle, with spin–orbit coupling in the valence edge. It is the named face's, and the interface energy is the mean of that face's and the opposite one's. The interface energy is against the bulk semiconductor and the strained contact, whose strain energy is the learned potential's, at the chemical potentials given, which are in the middle of any range that is left free, and against the pure element for any added atoms. That with no reservoir has each cell at the potentials that favour it least, of those that the two crystals allow with the difference between the two mixed elements held as given. A relaxation has settled once its forces are under 0.12 eV/Å and the next step promises under 0.03 eV, or once they are under 0.35 eV/Å and two steps have gained under 0.03 eV.", "check_against_measurements": {"summary": "This method failed its comparison with measurements on such contacts. Against published electron barriers of 13 contacts on GaN and AlN, it was 1.16 eV off (root mean square), though studies of n-type and p-type layers differ by more than that among themselves. Within one study, the difference between two contacts was 1.00 eV off, which is worse than the 0.42 eV of predicting none. AlGaN₂, BN, most compounds and interface energies are unchecked. That comparison came before the search was made to favour stoichiometric faces, and a rerun of most of its cases was still worse than predicting none. The calculated gaps of GaN and AlN are 3.15 and 5.61 eV, against a measured 3.43 (Liu et al., MRS Proceedings) and 6.02 (Physical Review B 82, 075208, 2010). So these values are this method's, and aren't known to be a real contact's.", "properties": {}}, "notes": ["this face is nonpolar, but the ordered crystal's two sides differ, so the barrier is one side's, and is rough, as the potential's slope in the semiconductor's middle is followed in a straight line to the face", "every interface is clean and at 0 K; the search lets the outer 3 to 4 Å of each crystal mix, which for a reactive metal can take up most or all of the contact, as that may be only 11 Å thick", "the search is short and can miss the lowest arrangement, and the barriers have no image lowering or band bending", "the k-mesh is shifted to leave out the zone's centre, so states at a band's very edge aren't sampled; a negative barrier means that the Fermi level lies in the band, and its size is rough", "VASP supplied the band edges' small steps from the k-mesh to the true extrema, and the spin–orbit shift", "the two mixed elements' chemical potentials differ as the energies of formation of AlN and GaN do, or as nearly as the contact allows", "in choosing the cells, any more or less N than a stoichiometric face has was priced at whichever end of the semiconductor's range of chemical potentials favours it least", "AlGaN₂ is an ordered crystal, which stands for the alloy with equal parts"], "caution": "Some of these results are doubtful; see the notes after them.", "electron_barrier_eV": 1.33, "hole_barrier_eV": 2.86, "hse06_band_gap_eV": 4.18, "interface_energy_J_per_m2": 2.17, "interface_energy_with_no_reservoir_J_per_m2": 3.7, "values_are": "means over the cells", "cells_without_a_result": 0, "barrier_standard_error_eV": 0.35, "barrier_standard_error_is": "from these cells' scatter", "chemical_potentials_against_the_elements_eV": {"Al": -2.6, "Ga": -0.65, "N": -0.65, "Hf": -1.6, "B": -0.8}, "cells": [{"contact_face": "(10-10)", "contact_strains_percent": [0.3, -2.3], "area_angstrom2": 64.1, "formula": "Al32B62Ga36Hf36N68", "electron_barrier_eV": 0.98, "hole_barrier_eV": 3.2, "interface_energy_J_per_m2": 2.79, "rough_electron_barrier_at_the_opposite_face_eV": 2.26, "k_mesh": [4, 4, 1], "largest_force_eV_per_angstrom": 0.098, "relaxation_settled": true, "thickest_mixed_layer_angstrom": 0.0, "contact_atoms": 98, "contact_atoms_over_3.6_angstrom_from_the_semiconductors": 72, "structure_from_the_learned_potential": {"lattice_angstrom": [[6.291, 0.0, 0.0], [0.0, 10.195, 0.0], [1.565, -0.093, 39.256]], "species": ["Hf", "Hf", "Hf", "Hf", "Hf", "Hf", "B", "B", "B", "B", "B", "B", "B", "B", "B", "B", "B", "B", "Hf", "Hf", "Hf", "Hf", "Hf", "Hf", "B", "N", "N", "Ga", "N", "N", "Ga", "Ga", "Ga", "Al", "Al", "N", "N", "Al", "Al", "N", "N", "N", "N", "N", "N", "Ga", "Ga", "Ga", "Ga", "Al", "N", "Al", "N", "Al", "N", "Al", "N", "Ga", "N", "Ga", "N", "Ga", "N", "Ga", "N", "Al", "N", "Al", "N", "Al", "N", "Al", "N", "Ga", "N", "Ga", "N", "Ga", "N", "Ga", "N", "Al", "N", "Al", "N", "Al", "N", "Al", "N", "Ga", "N", "Ga", "N", "Ga", "N", "Ga", "N", "Al", "N", "Al", "N", "Al", "N", "Al", "N", "Ga", "N", "Ga", "N", "Ga", "N", "Ga", "N", "Al", "N", "Al", "N", "Al", "N", "Al", "N", "Ga", "N", "Ga", "N", "Ga", "N", "Ga", "N", "Al", "Al", "Al", "Al", "N", "N", "N", "N", "N", "N", "Ga", "Ga", "Ga", "Ga", "N", "N", "Al", "Al", "N", "N", "N", "N", "Al", "Al", "N", "N", "Ga", "Ga", "Ga", "N", "N", "Ga", "B", "Hf", "Hf", "Hf", "Hf", "Hf", "Hf", "B", "B", "B", "B", "B", "B", "B", "B", "B", "B", "B", "B", "Hf", "Hf", "Hf", "Hf", "Hf", "Hf", "B", "B", "B", "B", "B", "B", "B", "B", "B", "B", "B", "B", "Hf", "Hf", "Hf", "Hf", "Hf", "Hf", "B", "B", "B", "B", "B", "B", "B", "B", "B", "B", "B", "B", "Hf", "Hf", "Hf", "Hf", "Hf", "Hf", "B", "B", "B", "B", "B", "B", "B", "B", "B", "B", "B", "B"], "cartesian_positions_angstrom": [[1.573, 8.282, -15.024], [4.719, 8.292, -14.995], [1.573, 1.523, -14.878], [4.718, 1.525, -14.872], [1.573, 4.864, -14.859], [4.719, 4.864, -14.852], [3.135, 9.995, -14.095], [0.011, 9.995, -14.096], [3.148, 6.581, -14.064], [6.289, 6.58, -14.064], [6.291, 3.192, -13.842], [3.146, 3.191, -13.842], [1.572, 9.947, -13.26], [1.573, 6.612, -13.244], [4.718, 6.639, -13.212], [4.717, 9.98, -13.183], [1.573, 3.184, -13.008], [4.719, 3.174, -12.997], [3.11, 8.298, -12.397], [0.037, 8.298, -12.397], [3.093, 1.31, -12.006], [0.055, 1.31, -12.007], [3.143, 5.062, -11.916], [6.294, 5.063, -11.915], [4.72, 9.813, -11.424], [1.575, 0.987, -10.502], [4.719, 0.733, -10.482], [4.717, 3.074, -10.475], [4.718, 5.3, -10.416], [1.573, 5.297, -10.402], [1.571, 3.032, -10.396], [4.712, 7.416, -10.388], [1.569, 7.381, -10.362], [1.574, 0.081, -8.778], [4.719, 10.221, -8.686], [1.572, 8.325, -8.658], [4.718, 8.296, -8.643], [4.719, 5.076, -8.54], [1.574, 5.083, -8.525], [4.716, 3.193, -8.562], [1.571, 3.225, -8.505], [0.005, 0.557, -7.77], [3.14, 0.556, -7.77], [6.288, 5.711, -7.697], [3.15, 5.711, -7.697], [3.141, 7.68, -7.714], [0.004, 7.679, -7.713], [6.287, 2.504, -7.699], [3.147, 2.504, -7.699], [3.142, 0.009, -5.914], [3.144, 8.315, -5.902], [3.147, 5.106, -5.881], [3.148, 3.208, -5.901], [0.004, 0.009, -5.914], [0.001, 8.315, -5.902], [-0.0, 5.106, -5.881], [-0.004, 3.208, -5.901], [1.573, 7.647, -4.994], [1.573, 5.681, -4.994], [1.573, 2.55, -4.994], [1.573, 0.584, -4.994], [4.718, 7.647, -4.994], [4.718, 5.681, -4.994], [4.718, 2.55, -4.994], [4.718, 0.584, -4.994], [4.718, 0.012, -3.178], [4.718, 8.314, -3.178], [4.718, 5.109, -3.178], [4.718, 3.217, -3.178], [1.573, 0.012, -3.178], [1.573, 8.314, -3.178], [1.573, 5.109, -3.178], [1.573, 3.217, -3.178], [3.145, 7.647, -2.27], [3.145, 5.681, -2.27], [3.145, 2.55, -2.27], [3.145, 0.584, -2.27], [0.0, 7.647, -2.27], [0.0, 5.681, -2.27], [0.0, 2.55, -2.27], [0.0, 0.584, -2.27], [0.0, 0.012, -0.454], [0.0, 8.314, -0.454], [0.0, 5.109, -0.454], [0.0, 3.217, -0.454], [3.145, 0.012, -0.454], [3.145, 8.314, -0.454], [3.145, 5.109, -0.454], [3.145, 3.217, -0.454], [4.718, 7.647, 0.454], [4.718, 5.681, 0.454], [4.718, 2.55, 0.454], [4.718, 0.584, 0.454], [1.573, 7.647, 0.454], [1.573, 5.681, 0.454], [1.573, 2.55, 0.454], [1.573, 0.584, 0.454], [1.573, 0.012, 2.27], [1.573, 8.314, 2.27], [1.573, 5.109, 2.27], [1.573, 3.217, 2.27], [4.718, 0.012, 2.27], [4.718, 8.314, 2.27], [4.718, 5.109, 2.27], [4.718, 3.217, 2.27], [0.0, 7.647, 3.178], [0.0, 5.681, 3.178], [0.0, 2.55, 3.178], [0.0, 0.584, 3.178], [3.145, 7.647, 3.178], [3.145, 5.681, 3.178], [3.145, 2.55, 3.178], [3.145, 0.584, 3.178], [3.145, 0.012, 4.994], [3.145, 8.314, 4.994], [3.145, 5.109, 4.994], [3.145, 3.217, 4.994], [0.0, 0.012, 4.994], [0.0, 8.314, 4.994], [0.0, 5.109, 4.994], [0.0, 3.217, 4.994], [1.573, 7.65, 5.882], [1.572, 5.683, 5.901], [1.573, 2.551, 5.89], [1.572, 0.589, 5.927], [4.718, 7.652, 5.886], [4.718, 5.686, 5.899], [4.718, 2.546, 5.884], [4.718, 0.584, 5.932], [4.719, 5.106, 7.682], [1.573, 5.103, 7.685], [1.573, 10.203, 7.728], [4.719, 10.196, 7.738], [1.572, 8.32, 7.71], [4.718, 8.314, 7.721], [4.718, 3.208, 7.726], [1.572, 3.205, 7.743], [6.291, 5.694, 8.589], [3.146, 5.695, 8.588], [3.14, 7.656, 8.592], [0.006, 7.656, 8.592], [3.155, 2.522, 8.603], [6.281, 2.522, 8.605], [6.291, 0.572, 8.69], [3.145, 0.572, 8.69], [3.151, 5.11, 10.341], [6.289, 5.109, 10.342], [3.18, 3.231, 10.431], [6.255, 3.23, 10.434], [3.127, 8.301, 10.435], [0.018, 8.301, 10.436], [3.092, 10.203, 10.492], [0.055, 10.203, 10.492], [1.574, 5.503, 11.359], [4.719, 5.589, 11.362], [4.717, 7.634, 11.348], [1.573, 2.755, 11.365], [1.571, 7.546, 11.418], [1.573, 0.782, 11.444], [4.717, 0.62, 11.503], [4.715, 2.819, 11.51], [4.716, 9.744, 12.64], [3.132, 4.955, 13.291], [6.288, 4.954, 13.292], [3.086, 1.212, 13.361], [0.043, 1.213, 13.362], [3.108, 8.215, 13.584], [0.024, 8.215, 13.584], [4.71, 3.094, 14.175], [1.565, 3.097, 14.179], [4.71, 9.904, 14.38], [4.71, 6.51, 14.402], [1.564, 6.488, 14.427], [1.564, 9.874, 14.445], [3.136, 3.098, 15.062], [6.283, 3.098, 15.062], [6.281, 6.482, 15.275], [3.138, 6.483, 15.275], [3.124, 9.899, 15.303], [0.004, 9.9, 15.304], [4.71, 4.77, 16.092], [1.565, 4.769, 16.097], [4.71, 1.429, 16.101], [1.565, 1.428, 16.119], [4.711, 8.196, 16.19], [1.565, 8.188, 16.213], [6.281, 3.099, 17.026], [6.278, 9.915, 17.094], [6.28, 6.469, 17.091], [3.141, 3.099, 17.026], [3.143, 9.915, 17.093], [3.141, 6.469, 17.091], [4.71, 3.1, 17.938], [4.71, 9.912, 17.985], [4.71, 6.474, 17.981], [1.565, 3.101, 17.939], [1.565, 9.912, 17.985], [1.565, 6.472, 17.981], [3.139, 1.414, 18.87], [3.139, 8.194, 18.884], [3.138, 4.784, 18.869], [6.282, 1.414, 18.869], [6.282, 8.194, 18.884], [6.282, 4.784, 18.869], [4.711, 3.098, 19.785], [4.711, 9.906, 19.786], [4.711, 6.482, 19.786], [1.565, 3.099, 19.785], [1.565, 9.906, 19.785], [1.565, 6.482, 19.786], [3.138, 3.099, 20.696], [3.137, 9.908, 20.685], [3.138, 6.481, 20.685], [6.283, 3.099, 20.696], [6.283, 9.907, 20.684], [6.283, 6.481, 20.684], [1.564, 1.418, 21.602], [1.564, 8.195, 21.579], [1.564, 4.782, 21.606], [4.711, 1.418, 21.603], [4.712, 8.194, 21.579], [4.711, 4.782, 21.606], [3.138, 3.102, 22.546], [3.138, 9.917, 22.482], [3.138, 6.468, 22.488], [6.284, 3.102, 22.548], [6.283, 9.917, 22.483], [6.283, 6.472, 22.489], [1.564, 3.101, 23.458], [1.559, 9.921, 23.373], [1.561, 6.468, 23.376], [4.712, 3.101, 23.458], [4.715, 9.921, 23.374], [4.715, 6.467, 23.376]]}, "structure_relaxed_in_r2scan": {"lattice_angstrom": [[6.291, 0.0, 0.0], [0.0, 10.195, 0.0], [1.565, -0.15, 39.366]], "species": ["Hf", "Hf", "Hf", "Hf", "Hf", "Hf", "B", "B", "B", "B", "B", "B", "B", "B", "B", "B", "B", "B", "Hf", "Hf", "Hf", "Hf", "Hf", "Hf", "B", "N", "N", "Ga", "N", "N", "Ga", "Ga", "Ga", "Al", "Al", "N", "N", "Al", "Al", "N", "N", "N", "N", "N", "N", "Ga", "Ga", "Ga", "Ga", "Al", "N", "Al", "N", "Al", "N", "Al", "N", "Ga", "N", "Ga", "N", "Ga", "N", "Ga", "N", "Al", "N", "Al", "N", "Al", "N", "Al", "N", "Ga", "N", "Ga", "N", "Ga", "N", "Ga", "N", "Al", "N", "Al", "N", "Al", "N", "Al", "N", "Ga", "N", "Ga", "N", "Ga", "N", "Ga", "N", "Al", "N", "Al", "N", "Al", "N", "Al", "N", "Ga", "N", "Ga", "N", "Ga", "N", "Ga", "N", "Al", "N", "Al", "N", "Al", "N", "Al", "N", "Ga", "N", "Ga", "N", "Ga", "N", "Ga", "N", "Al", "Al", "Al", "Al", "N", "N", "N", "N", "N", "N", "Ga", "Ga", "Ga", "Ga", "N", "N", "Al", "Al", "N", "N", "N", "N", "Al", "Al", "N", "N", "Ga", "Ga", "Ga", "N", "N", "Ga", "B", "Hf", "Hf", "Hf", "Hf", "Hf", "Hf", "B", "B", "B", "B", "B", "B", "B", "B", "B", "B", "B", "B", "Hf", "Hf", "Hf", "Hf", "Hf", "Hf", "B", "B", "B", "B", "B", "B", "B", "B", "B", "B", "B", "B", "Hf", "Hf", "Hf", "Hf", "Hf", "Hf", "B", "B", "B", "B", "B", "B", "B", "B", "B", "B", "B", "B", "Hf", "Hf", "Hf", "Hf", "Hf", "Hf", "B", "B", "B", "B", "B", "B", "B", "B", "B", "B", "B", "B"], "cartesian_positions_angstrom": [[1.572, 8.328, -15.03], [4.718, 8.332, -15.001], [1.573, 1.558, -14.914], [4.718, 1.565, -14.905], [1.572, 4.914, -14.891], [4.718, 4.921, -14.88], [3.135, 10.036, -14.123], [0.01, 10.036, -14.123], [3.144, 6.628, -14.075], [6.292, 6.627, -14.075], [6.288, 3.238, -13.93], [3.147, 3.239, -13.931], [1.572, 9.996, -13.274], [1.573, 6.649, -13.241], [4.717, 6.662, -13.221], [4.718, 10.041, -13.202], [1.572, 3.23, -13.062], [4.718, 3.226, -13.052], [3.119, 8.352, -12.385], [0.026, 8.351, -12.384], [3.08, 1.359, -12.066], [0.065, 1.36, -12.064], [3.145, 5.089, -11.942], [6.29, 5.09, -11.938], [4.718, 9.908, -11.482], [1.571, 1.025, -10.5], [4.718, 0.772, -10.484], [4.71, 3.058, -10.468], [4.719, 5.304, -10.4], [1.571, 5.29, -10.392], [1.584, 3.031, -10.362], [4.716, 7.368, -10.39], [1.575, 7.337, -10.409], [1.572, 0.082, -8.802], [4.718, 10.219, -8.692], [1.573, 8.318, -8.673], [4.718, 8.294, -8.65], [4.718, 5.07, -8.537], [1.572, 5.09, -8.524], [4.718, 3.193, -8.538], [1.574, 3.238, -8.461], [0.006, 0.554, -7.762], [3.139, 0.554, -7.762], [6.286, 5.716, -7.686], [3.15, 5.716, -7.686], [3.137, 7.683, -7.727], [0.008, 7.683, -7.728], [6.288, 2.5, -7.695], [3.149, 2.5, -7.692], [3.141, 0.005, -5.927], [3.145, 8.312, -5.893], [3.146, 5.106, -5.892], [3.149, 3.208, -5.882], [0.004, 0.005, -5.927], [0.001, 8.312, -5.893], [-0.001, 5.106, -5.892], [-0.004, 3.208, -5.883], [1.573, 7.647, -4.994], [1.573, 5.681, -4.994], [1.573, 2.55, -4.994], [1.573, 0.584, -4.994], [4.718, 7.647, -4.994], [4.718, 5.681, -4.994], [4.718, 2.55, -4.994], [4.718, 0.584, -4.994], [4.718, 0.012, -3.178], [4.718, 8.314, -3.178], [4.718, 5.109, -3.178], [4.718, 3.217, -3.178], [1.573, 0.012, -3.178], [1.573, 8.314, -3.178], [1.573, 5.109, -3.178], [1.573, 3.217, -3.178], [3.145, 7.647, -2.27], [3.145, 5.681, -2.27], [3.145, 2.55, -2.27], [3.145, 0.584, -2.27], [0.0, 7.647, -2.27], [0.0, 5.681, -2.27], [0.0, 2.55, -2.27], [0.0, 0.584, -2.27], [0.0, 0.012, -0.454], [0.0, 8.314, -0.454], [0.0, 5.109, -0.454], [0.0, 3.217, -0.454], [3.145, 0.012, -0.454], [3.145, 8.314, -0.454], [3.145, 5.109, -0.454], [3.145, 3.217, -0.454], [4.718, 7.647, 0.454], [4.718, 5.681, 0.454], [4.718, 2.55, 0.454], [4.718, 0.584, 0.454], [1.573, 7.647, 0.454], [1.573, 5.681, 0.454], [1.573, 2.55, 0.454], [1.573, 0.584, 0.454], [1.573, 0.012, 2.27], [1.573, 8.314, 2.27], [1.573, 5.109, 2.27], [1.573, 3.217, 2.27], [4.718, 0.012, 2.27], [4.718, 8.314, 2.27], [4.718, 5.109, 2.27], [4.718, 3.217, 2.27], [0.0, 7.647, 3.178], [0.0, 5.681, 3.178], [0.0, 2.55, 3.178], [0.0, 0.584, 3.178], [3.145, 7.647, 3.178], [3.145, 5.681, 3.178], [3.145, 2.55, 3.178], [3.145, 0.584, 3.178], [3.145, 0.012, 4.994], [3.145, 8.314, 4.994], [3.145, 5.109, 4.994], [3.145, 3.217, 4.994], [0.0, 0.012, 4.994], [0.0, 8.314, 4.994], [0.0, 5.109, 4.994], [0.0, 3.217, 4.994], [1.573, 7.651, 5.885], [1.573, 5.686, 5.892], [1.574, 2.552, 5.9], [1.573, 0.594, 5.917], [4.718, 7.652, 5.887], [4.718, 5.689, 5.891], [4.716, 2.548, 5.893], [4.718, 0.589, 5.92], [4.718, 5.113, 7.691], [1.574, 5.109, 7.694], [1.574, 10.213, 7.735], [4.717, 10.205, 7.741], [1.574, 8.328, 7.688], [4.716, 8.321, 7.693], [4.714, 3.215, 7.711], [1.578, 3.211, 7.731], [6.293, 5.707, 8.574], [3.145, 5.7, 8.581], [3.141, 7.663, 8.588], [0.004, 7.666, 8.584], [3.157, 2.541, 8.635], [6.281, 2.538, 8.61], [6.289, 0.585, 8.674], [3.148, 0.588, 8.68], [3.15, 5.136, 10.372], [6.289, 5.141, 10.362], [3.183, 3.247, 10.45], [6.255, 3.256, 10.396], [3.128, 8.31, 10.388], [0.013, 8.314, 10.384], [3.092, 10.209, 10.51], [0.051, 10.21, 10.506], [1.572, 5.542, 11.359], [4.721, 5.624, 11.348], [4.718, 7.666, 11.344], [1.552, 2.734, 11.358], [1.568, 7.618, 11.422], [1.571, 0.772, 11.428], [4.717, 0.614, 11.498], [4.743, 2.769, 11.51], [4.711, 9.733, 12.661], [3.124, 4.925, 13.346], [6.294, 4.925, 13.342], [3.076, 1.2, 13.396], [0.052, 1.215, 13.396], [3.102, 8.204, 13.639], [0.031, 8.204, 13.64], [4.703, 3.097, 14.256], [1.568, 3.103, 14.293], [4.714, 9.889, 14.414], [4.709, 6.492, 14.437], [1.567, 6.47, 14.477], [1.564, 9.873, 14.503], [3.138, 3.084, 15.132], [6.281, 3.083, 15.13], [6.282, 6.46, 15.317], [3.139, 6.457, 15.32], [3.131, 9.899, 15.351], [-0.001, 9.899, 15.348], [4.712, 4.762, 16.15], [1.563, 4.758, 16.157], [4.709, 1.42, 16.156], [1.566, 1.419, 16.179], [4.71, 8.175, 16.224], [1.566, 8.167, 16.251], [6.278, 3.09, 17.091], [6.275, 9.908, 17.143], [6.278, 6.456, 17.148], [3.141, 3.091, 17.089], [3.145, 9.907, 17.147], [3.142, 6.457, 17.148], [4.71, 3.088, 17.997], [4.709, 9.906, 18.036], [4.71, 6.453, 18.036], [1.564, 3.09, 18.0], [1.565, 9.906, 18.034], [1.564, 6.45, 18.038], [3.138, 1.404, 18.932], [3.139, 8.181, 18.94], [3.137, 4.767, 18.934], [6.281, 1.405, 18.93], [6.28, 8.179, 18.939], [6.282, 4.768, 18.936], [4.71, 3.087, 19.852], [4.71, 9.897, 19.85], [4.71, 6.467, 19.852], [1.564, 3.087, 19.852], [1.564, 9.897, 19.847], [1.564, 6.468, 19.852], [3.137, 3.088, 20.766], [3.137, 9.897, 20.747], [3.137, 6.464, 20.751], [6.283, 3.088, 20.768], [6.283, 9.899, 20.743], [6.283, 6.463, 20.75], [1.563, 1.404, 21.67], [1.562, 8.18, 21.655], [1.564, 4.771, 21.682], [4.711, 1.403, 21.671], [4.712, 8.18, 21.656], [4.71, 4.77, 21.681], [3.137, 3.089, 22.621], [3.137, 9.905, 22.556], [3.137, 6.458, 22.57], [6.283, 3.089, 22.622], [6.283, 9.907, 22.562], [6.283, 6.456, 22.57], [1.562, 3.089, 23.531], [1.56, 9.909, 23.452], [1.562, 6.456, 23.465], [4.712, 3.089, 23.53], [4.715, 9.909, 23.452], [4.712, 6.456, 23.465]]}}, {"contact_face": "(0001)", "contact_strains_percent": [0.3, -6.2], "area_angstrom2": 32.1, "formula": "Al15B33Ga16Hf20N35", "electron_barrier_eV": 1.67, "hole_barrier_eV": 2.51, "interface_energy_J_per_m2": 1.55, "rough_electron_barrier_at_the_opposite_face_eV": 1.58, "k_mesh": [6, 6, 1], "largest_force_eV_per_angstrom": 0.061, "relaxation_settled": true, "thickest_mixed_layer_angstrom": 1.0, "contact_atoms": 53, "contact_atoms_over_3.6_angstrom_from_the_semiconductors": 31, "structure_from_the_learned_potential": {"lattice_angstrom": [[3.145, 5.098, 0.0], [-3.145, 5.098, 0.0], [-1.409, 2.715, 38.473]], "species": ["B", "B", "B", "B", "B", "B", "B", "B", "Hf", "Hf", "Hf", "Hf", "N", "N", "N", "Ga", "Ga", "Al", "Al", "N", "N", "N", "N", "Ga", "Ga", "Al", "N", "Al", "N", "Ga", "N", "Ga", "N", "Al", "N", "Al", "N", "Ga", "N", "Ga", "N", "Al", "N", "Al", "N", "Ga", "N", "Ga", "N", "Al", "N", "Al", "N", "Ga", "N", "Ga", "N", "Al", "N", "Al", "N", "Ga", "N", "Ga", "N", "Al", "Al", "N", "N", "N", "N", "Ga", "Ga", "B", "Al", "N", "N", "N", "N", "Hf", "Hf", "Hf", "Hf", "B", "B", "B", "B", "B", "B", "B", "B", "Hf", "Hf", "Hf", "Hf", "B", "B", "B", "B", "B", "B", "B", "B", "Hf", "Hf", "Hf", "Hf", "B", "B", "B", "B", "B", "B", "B", "B", "Hf", "Hf", "Hf", "Hf"], "cartesian_positions_angstrom": [[-0.005, 8.294, -14.014], [-1.576, 5.759, -13.994], [1.566, 5.759, -13.994], [-0.005, 10.008, -13.984], [-0.004, 4.903, -13.978], [-0.004, 3.202, -13.964], [-1.57, 7.458, -13.962], [1.562, 7.459, -13.962], [-1.635, 4.109, -12.268], [1.625, 4.109, -12.266], [-0.002, 1.515, -12.233], [-0.003, 6.552, -12.228], [-0.003, 8.299, -11.0], [1.537, 5.678, -10.67], [-1.541, 5.676, -10.669], [-1.468, 2.473, -10.197], [-1.667, 7.565, -10.192], [1.572, 5.093, -8.748], [-1.572, 5.092, -8.746], [-1.557, 3.218, -8.506], [1.558, 3.218, -8.504], [-0.0, 0.576, -7.811], [-0.0, 5.674, -7.807], [0.001, 7.622, -7.659], [0.0, 2.525, -7.618], [0.001, 5.113, -5.918], [-0.0, 3.223, -5.87], [0.001, 0.007, -5.92], [0.0, 8.312, -5.892], [-1.573, 2.55, -4.994], [1.573, 5.681, -4.994], [1.573, 2.55, -4.994], [-1.573, 5.681, -4.994], [1.573, 5.109, -3.178], [1.573, 3.217, -3.178], [-1.573, 5.109, -3.178], [-1.573, 3.217, -3.178], [0.0, 2.55, -2.27], [0.0, 0.584, -2.27], [0.0, 7.647, -2.27], [0.0, 5.681, -2.27], [0.0, 0.012, -0.454], [0.0, 8.314, -0.454], [0.0, 5.109, -0.454], [0.0, 3.217, -0.454], [1.573, 2.55, 0.454], [-1.573, 5.681, 0.454], [-1.573, 2.55, 0.454], [1.573, 5.681, 0.454], [-1.573, 5.109, 2.27], [-1.573, 3.217, 2.27], [1.573, 5.109, 2.27], [1.573, 3.217, 2.27], [0.0, 7.647, 3.178], [0.0, 5.681, 3.178], [0.0, 2.55, 3.178], [0.0, 0.584, 3.178], [0.0, 5.109, 4.994], [0.0, 3.217, 4.994], [0.0, 0.012, 4.994], [0.0, 8.314, 4.994], [-1.576, 2.554, 5.919], [1.553, 5.686, 5.896], [1.579, 2.568, 5.921], [-1.558, 5.699, 5.864], [-1.583, 5.116, 7.609], [1.567, 5.111, 7.669], [1.616, 3.223, 7.803], [-1.594, 3.223, 7.799], [0.009, 0.695, 8.385], [-0.019, 5.63, 8.645], [0.016, 2.662, 8.732], [0.011, 7.644, 8.8], [-0.354, 5.053, 9.985], [-3.076, 5.168, 10.042], [0.034, 3.7, 10.51], [0.082, 8.509, 10.665], [-1.396, 5.836, 10.772], [1.83, 5.981, 10.958], [0.182, 6.801, 12.089], [1.693, 4.219, 12.145], [0.168, 1.708, 12.218], [-1.418, 4.197, 12.215], [0.16, 5.087, 13.881], [-2.999, 5.074, 13.885], [-1.399, 7.619, 13.899], [-1.425, 2.507, 13.91], [0.15, 8.459, 13.91], [-1.408, 5.919, 13.923], [0.158, 3.373, 13.924], [1.724, 5.912, 13.942], [1.729, 4.218, 15.675], [0.155, 6.77, 15.68], [0.16, 1.672, 15.67], [-1.417, 4.22, 15.662], [-2.988, 5.07, 17.437], [-1.414, 2.522, 17.438], [-1.416, 7.618, 17.44], [0.157, 5.069, 17.437], [0.158, 8.464, 17.437], [1.731, 5.915, 17.437], [-1.416, 5.913, 17.438], [0.156, 3.366, 17.437], [1.73, 4.221, 19.202], [0.158, 6.769, 19.2], [0.157, 1.672, 19.202], [-1.415, 4.22, 19.203], [-2.987, 5.071, 20.967], [-1.415, 2.523, 20.968], [-1.414, 7.62, 20.965], [0.158, 5.071, 20.967], [0.158, 8.464, 20.968], [1.731, 5.916, 20.967], [-1.415, 5.916, 20.967], [0.158, 3.367, 20.968], [1.731, 4.22, 22.731], [0.156, 6.77, 22.734], [0.161, 1.672, 22.734], [-1.414, 4.226, 22.733]]}, "structure_relaxed_in_r2scan": {"lattice_angstrom": [[3.145, 5.098, 0.0], [-3.145, 5.098, 0.0], [-1.42, 2.7, 38.519]], "species": ["B", "B", "B", "B", "B", "B", "B", "B", "Hf", "Hf", "Hf", "Hf", "N", "N", "N", "Ga", "Ga", "Al", "Al", "N", "N", "N", "N", "Ga", "Ga", "Al", "N", "Al", "N", "Ga", "N", "Ga", "N", "Al", "N", "Al", "N", "Ga", "N", "Ga", "N", "Al", "N", "Al", "N", "Ga", "N", "Ga", "N", "Al", "N", "Al", "N", "Ga", "N", "Ga", "N", "Al", "N", "Al", "N", "Ga", "N", "Ga", "N", "Al", "Al", "N", "N", "N", "N", "Ga", "Ga", "B", "Al", "N", "N", "N", "N", "Hf", "Hf", "Hf", "Hf", "B", "B", "B", "B", "B", "B", "B", "B", "Hf", "Hf", "Hf", "Hf", "B", "B", "B", "B", "B", "B", "B", "B", "Hf", "Hf", "Hf", "Hf", "B", "B", "B", "B", "B", "B", "B", "B", "Hf", "Hf", "Hf", "Hf"], "cartesian_positions_angstrom": [[-0.001, 8.296, -14.024], [-1.571, 5.767, -14.011], [1.57, 5.766, -14.011], [-0.001, 10.01, -13.995], [-0.001, 4.916, -13.98], [-0.001, 3.211, -13.994], [-1.571, 7.467, -13.981], [1.569, 7.467, -13.981], [-1.626, 4.115, -12.275], [1.625, 4.115, -12.274], [-0.001, 1.506, -12.239], [-0.001, 6.571, -12.242], [-0.001, 8.318, -10.974], [1.535, 5.686, -10.638], [-1.536, 5.685, -10.638], [-1.485, 2.478, -10.191], [-1.662, 7.575, -10.191], [1.568, 5.102, -8.76], [-1.569, 5.102, -8.759], [-1.555, 3.23, -8.485], [1.554, 3.23, -8.485], [-0.0, 0.58, -7.79], [-0.0, 5.687, -7.786], [-0.0, 7.636, -7.666], [-0.0, 2.531, -7.623], [-0.0, 5.115, -5.933], [-0.0, 3.224, -5.853], [-0.0, 0.007, -5.933], [-0.0, 8.312, -5.875], [-1.573, 2.55, -4.994], [1.573, 5.681, -4.994], [1.573, 2.55, -4.994], [-1.573, 5.681, -4.994], [1.573, 5.109, -3.178], [1.573, 3.217, -3.178], [-1.573, 5.109, -3.178], [-1.573, 3.217, -3.178], [0.0, 2.55, -2.27], [0.0, 0.584, -2.27], [0.0, 7.647, -2.27], [0.0, 5.681, -2.27], [0.0, 0.012, -0.454], [0.0, 8.314, -0.454], [0.0, 5.109, -0.454], [0.0, 3.217, -0.454], [1.573, 2.55, 0.454], [-1.573, 5.681, 0.454], [-1.573, 2.55, 0.454], [1.573, 5.681, 0.454], [-1.573, 5.109, 2.27], [-1.573, 3.217, 2.27], [1.573, 5.109, 2.27], [1.573, 3.217, 2.27], [0.0, 7.647, 3.178], [0.0, 5.681, 3.178], [0.0, 2.55, 3.178], [0.0, 0.584, 3.178], [0.0, 5.109, 4.994], [0.0, 3.217, 4.994], [0.0, 0.012, 4.994], [0.0, 8.314, 4.994], [-1.576, 2.555, 5.939], [1.555, 5.69, 5.879], [1.579, 2.571, 5.942], [-1.558, 5.703, 5.849], [-1.581, 5.126, 7.613], [1.565, 5.122, 7.676], [1.616, 3.234, 7.788], [-1.594, 3.232, 7.782], [0.01, 0.71, 8.364], [-0.023, 5.651, 8.616], [0.016, 2.671, 8.745], [0.011, 7.657, 8.827], [-0.339, 5.068, 9.973], [-3.078, 5.18, 10.041], [0.043, 3.707, 10.471], [0.089, 8.512, 10.638], [-1.397, 5.835, 10.742], [1.818, 5.99, 10.926], [0.178, 6.793, 12.105], [1.686, 4.216, 12.125], [0.152, 1.691, 12.221], [-1.428, 4.191, 12.189], [0.151, 5.074, 13.864], [-3.001, 5.064, 13.881], [-1.411, 7.616, 13.876], [-1.425, 2.505, 13.891], [0.148, 8.452, 13.906], [-1.418, 5.909, 13.925], [0.151, 3.365, 13.922], [1.725, 5.901, 13.937], [1.724, 4.211, 15.678], [0.15, 6.762, 15.677], [0.154, 1.662, 15.675], [-1.42, 4.212, 15.667], [-2.993, 5.063, 17.441], [-1.421, 2.516, 17.442], [-1.421, 7.612, 17.44], [0.151, 5.063, 17.44], [0.152, 8.456, 17.448], [1.724, 5.907, 17.447], [-1.42, 5.906, 17.45], [0.152, 3.358, 17.45], [1.725, 4.212, 19.212], [0.151, 6.761, 19.212], [0.153, 1.663, 19.212], [-1.42, 4.211, 19.213], [-2.992, 5.064, 20.982], [-1.421, 2.516, 20.979], [-1.421, 7.613, 20.981], [0.151, 5.064, 20.982], [0.152, 8.456, 20.979], [1.725, 5.908, 20.983], [-1.42, 5.907, 20.975], [0.152, 3.359, 20.979], [1.725, 4.212, 22.743], [0.152, 6.761, 22.751], [0.153, 1.663, 22.752], [-1.42, 4.215, 22.757]]}}], "notes_on_the_results": {"notes": ["in cell 2 one or more of the contact's atoms have at least four N neighbours, as in their nitride, which the mixed layer's thickness can miss; the barrier is that of this reacted interface", "in cell 2 the two interfaces together hold much more N than the semiconductor's formula gives, as the search could add and remove atoms; a real contact with less N to draw on could have another barrier", "the search could add or remove atoms at the chemical potentials given, as if from a reservoir, and the interface energy includes what that gained; had the two crystals been their only source, with pure elements left over or the alloy's proportions shifted, the same cells would give 3.70 J/m², or less if those elements reacted in turn"]}, "run_times": ["structure search with the learned potential PET-MAD, 2 runs (119 to 234 atoms): 567 to 1,716 s each on 16 vCPUs (AMD EPYC).", "r²SCAN relaxation in our DFT code, 2 runs (119 to 234 atoms): 265 to 311 s each on 16 vCPUs (AMD EPYC).", "r²SCAN single point in our DFT code (234 atoms): 3,465 s on 16 vCPUs (Intel Xeon).", "r²SCAN single point in our DFT code (119 atoms): 193 s on 16 vCPUs (AMD EPYC)."]}